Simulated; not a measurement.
{"formula": "NiPdSi2", "space_group": "P2_1/m", "property": "core-level binding energy in X-ray photoemission", "of": {"line": "Pd 3d5/2"}, "method": {"name": "HSE06 without the valence electrons' spin–orbit coupling, with a core electron lifted to the Fermi level on one atom in a supercell of 32 atoms, and the valence electrons relaxed (ΔSCF)", "program": "dft", "known_error": "In our tests without moments, this calculation in HSE06 put 15 measured lines of elements past Ti too low by 0.4 to 2.8 eV, so only differences between one element's crystals should be set against measurements."}, "notes": ["The energies are the calculation's own, with no measured line to set their scale. In the supercell, the DFT code's search for a lower state of the electrons was off. Satellites, vibrations and surfaces are left out."], "caution": "The crystal's structure or ground state is in some doubt; see the notes after the results.", "structure": {"cell": {"a": 5.359, "b": 3.41, "c": 5.86, "beta": 90.45}, "sites": [["Ni", "2e", 0.0071, 0.25, 0.3098], ["Pd", "2e", 0.5031, 0.25, 0.1958], ["Si", "2e", 0.1587, 0.25, 0.9208], ["Si", "2e", 0.704, 0.25, 0.578]], "relaxed_in": "r²SCAN", "starting_structure": "an ordered model of a disordered alloy, made by putting other elements into a structure from the Materials Project or the Crystallography Open Database and relaxing it with the learned potential PET-OMat"}, "values": {"binding_energy_from_the_fermi_level_eV": 335.51, "counted_from": "the Fermi level"}, "ground_state": {"method": "r²SCAN", "program": "dft", "energy_above_hull_meV_per_atom": 38, "magnetic_order": "none"}, "notes_on_the_results": {"notes": ["The same calculation in plain r²SCAN gives 337.80 eV. Part of that difference is the core's own, and alike in all of the element's crystals.", "The remaining notes are on the crystal's structure and ground state.", "Another structure of this formula, one from the Materials Project in space group Pmc2_1, lies 9 meV per atom below the crystal."]}, "run_times": {"this_property": ["HSE06 single point (8 atoms, 240 k-points): 2.2 min on 16 vCPUs (AMD EPYC).", "HSE06 ΔSCF core-level binding energy from a ground state and a spin-polarised core-hole run (32 atoms, 60 k-points): 24 min on 32 vCPUs (AMD EPYC).", "r²SCAN single point (8 atoms, 240 k-points): 12 s on 4 vCPUs (AMD EPYC).", "r²SCAN ΔSCF core-level binding energy from a ground state and a spin-polarised core-hole run (32 atoms, 60 k-points): 2.0 min on 16 vCPUs (AMD EPYC).", "Together these used 14 vCPU-hours."]}}